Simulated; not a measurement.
{"formula": "SrPdPtGe2", "space_group": "P4/nmm", "property": "relaxed structure and formation energy", "method": {"name": "r²SCAN", "program": "dft", "known_error": "On alloys and other crystals with few anions or none in our tests, it missed measured formation enthalpies by 0.05 eV per atom and volumes by 1.5% on average. Its competing phases and elements may have used any of our builds. Put on one zero, their energies agreed within 0.13 meV per atom in nine of ten, but about one magnetic run in fifty ended in another state."}, "notes": ["A learned potential took the relaxation's first steps, and DFT finished it. No distortion of lower symmetry was looked for, except any that an order of spins or orbitals brings, so the crystal may be unstable against one.", "The values with spin–orbit coupling rest on a further run, with no atom moved. All the others leave it out.", "The hull is built from a list of measured and predicted phases of these elements, in the same method. Most of those were relaxed by a learned potential and then loosely by DFT, which in a few left the potential's cell as it was.", "In our tests the cohesive energies of 22 transition metals missed by 0.4 eV per atom on average, and a compound carries its elements' errors in proportion.", "The states at the Fermi level are averaged over about 0.1 eV.", "A label such as Ge1 counts that element's sites, in the structure's order.", "The formation energy is relative to fcc Sr (ferromagnetic in r²SCAN, unlike the real metal; the moments lower that metal by about 8 meV per Sr atom), fcc Pd (ferromagnetic in r²SCAN, unlike the real metal; the moments lower that metal by about 10 meV per Pd atom), fcc Pt and diamond Ge.", "Our list of phases has no other structure of this formula, so none was compared."], "values": {"formation_energy_eV_per_atom": -0.809, "energy_above_hull_meV_per_atom": 0, "cohesive_energy_eV_per_atom": 4.68, "band_gap_eV": 0.0, "states_at_fermi_level_per_eV_per_atom": 0.44, "unenhanced_sommerfeld_coefficient_mJ_per_K2_per_mol_of_atoms": 1.04, "density_g_per_cm3": 9.01, "volume_Å3_per_atom": 19.69, "magnetic_order": "none", "formation_energy_with_spin_orbit_eV_per_atom": -0.8, "band_gap_with_spin_orbit_eV": 0.0, "states_at_fermi_level_with_spin_orbit_per_eV_per_atom": 0.43, "dimensions_of_bonding": 3, "is_polar": false, "nearest_neighbours_Å": {"Pt–Ge": 2.52, "Pd–Ge": 2.54, "Sr–Ge": 3.31}, "neighbours": {"Sr": "8 Ge (4 at 3.31 and 4 at 3.40 Å), 4 Pd at 3.36 Å and 4 Pt at 3.38 Å [1 more Ge at 3.75 Å]", "Pd": "4 Ge at 2.54 Å, 4 Pd at 3.15 Å and 4 Sr at 3.36 Å", "Pt": "5 Ge (1 at 2.52 and 4 at 2.54 Å) and 4 Sr at 3.38 Å", "Ge1": "4 Pt at 2.54 Å, 4 Ge at 3.15 Å and 4 Sr at 3.31 Å", "Ge2": "1 Pt at 2.52 Å, 4 Pd at 2.54 Å and 4 Sr at 3.40 Å [1 more Sr at 3.75 Å]"}, "shortest_distances_of_other_pairs_Å": {"Pt–Pt": 3.98}, "lowest_mixture_of_other_formulas": [{"formula": "Sr2PdPt3Ge4", "space_group": "P-4m2", "share_of_atoms": 0.667, "formation_energy_eV_per_atom": -0.836, "structure_is_from": "Alexandria"}, {"formula": "SrPd2Ge2", "space_group": "I4/mmm", "share_of_atoms": 0.333, "formation_energy_eV_per_atom": -0.731, "structure_is_from": "the Materials Project"}], "energy_above_that_mixture_meV_per_atom": -9}, "structure": {"origin_choice": 2, "cell": {"a": 4.448, "c": 9.952}, "sites": [["Sr", "2c", 0.25, 0.25, 0.2531], ["Pd", "2a", 0.75, 0.25, 0], ["Pt", "2c", 0.25, 0.25, 0.6227], ["Ge", "2b", 0.75, 0.25, 0.5], ["Ge", "2c", 0.25, 0.25, 0.8763]], "relaxed_in": "r²SCAN", "before_relaxation": {"source": "a guess, made by putting other elements into another crystal's structure, and relaxing or resizing it with learned potentials", "space_group": "P4/nmm", "origin_choice": 2, "cell": {"a": 4.464, "c": 9.983}, "sites": [["Sr", "2c", 0.25, 0.25, 0.251], ["Pd", "2a", 0.75, 0.25, 0], ["Pt", "2c", 0.25, 0.25, 0.6231], ["Ge", "2b", 0.75, 0.25, 0.5], ["Ge", "2c", 0.25, 0.25, 0.8769]]}}, "notes_on_the_results": {"notes": ["The relaxed crystal is itself among the listed phases, one built by analogy with a form of LaPdPtGe₂.", "No lower state came from starting with parallel or opposed spins."]}, "run_times": {"relaxation_and_ground_state": ["The learned potential PET-MAD, first guess at the structure, which DFT may not use (10 atoms): 15 s on 4 vCPUs (AMD EPYC).", "r²SCAN single point, 9 runs (10 atoms): from 9 s (196 k-points, light settings) to 25 s (192 k-points, spin-polarised, light settings) on 4 vCPUs (AMD EPYC), summing to 2.4 min.", "r²SCAN single point, 3 runs (20 atoms, spin-polarised, light settings): from 13 s (98 k-points) to 30 s (96 k-points) on 16 vCPUs (AMD EPYC), summing to 64 s.", "r²SCAN relaxation (10 atoms, 196 k-points, 5 steps): 17 s on 16 vCPUs (AMD EPYC).", "r²SCAN single point with band energies (10 atoms, 256 k-points, bands at 115 k-points): 12 s on 16 vCPUs (AMD EPYC).", "r²SCAN single point with density of states (10 atoms, 147 k-points, 1,176-point k-mesh for the density of states): 11 s on 16 vCPUs (AMD EPYC).", "r²SCAN+SOC single point with density of states (10 atoms, 147 k-points, 1,176-point k-mesh for the density of states): 33 s on 16 vCPUs (AMD EPYC).", "Together these used 47 vCPU-minutes."]}}